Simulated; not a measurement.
{"formula": "BAs", "space_group": "P6_3mc", "property": "a calculation that gave no result", "of": {"calculation": "a switching path"}, "method": {"name": "a switching path, for the crystal as relaxed in r²SCAN", "program": "The DFT code for the ground state"}, "notes": ["The remaining notes are on the crystal's structure and ground state.", "The gap in r²SCAN is typically 20 to 30% too narrow, by our tests."], "caution": "The crystal's structure or ground state is in some doubt; see the notes after the results.", "structure": {"cell": {"a": 3.366, "c": 5.574}, "sites": [["B", "2b", "1/3", "2/3", 0], ["As", "2b", "1/3", "2/3", 0.3742]], "relaxed_in": "r²SCAN", "starting_structure": "a calculated one from the Alexandria database"}, "ground_state": {"method": "r²SCAN", "program": "dft", "energy_above_hull_meV_per_atom": 30, "magnetic_order": "none"}, "notes_on_the_results": {"notes": ["The polarisation would be the change from a reference, a non-polar structure halfway to the reversed crystal, and each near one that DFT was given couldn't be relaxed, or changed too far as it relaxed. The search went on to far references, which take a large shear, or a shift of over 1.2 Å for some atom or 0.56 Å as a root mean square, but any that DFT was given couldn't be relaxed, or changed too far as it relaxed.", "The remaining notes are on the crystal's structure and ground state.", "Another structure of this formula, a measured one (COD 9008833) in space group F-43m, lies 12 meV per atom below the crystal."]}, "run_times": {"this_calculation": ["r²SCAN relaxation, 5 runs (4 atoms): from 9 s (192 k-points, 11 steps) to 25 s (768 k-points, 14 steps) on 4 vCPUs (AMD EPYC), summing to 77 s.", "r²SCAN relaxation (4 atoms, 4,000 k-points, 9 steps): 14 s on 16 vCPUs (AMD EPYC).", "r²SCAN relaxation, unconverged (4 atoms, 180 k-points, 32 steps): 23 s on 4 vCPUs (AMD EPYC).", "Together these used 10 vCPU-minutes."]}}